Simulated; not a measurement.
{"formula": "NaTl2Ni2F7", "space_group": "I4/mmm", "property": "relaxed structure and formation energy", "method": {"name": "r²SCAN+U (U = 2.4 eV on Ni)", "program": "our DFT code", "known_error": "On oxides and halides with a U in our tests, it missed measured formation enthalpies by 0.03 eV per atom and volumes by 1% on average. Its competing phases and elements may have used any of our builds. Put on one zero, their energies agreed within 0.13 meV per atom in nine of ten, but about one magnetic run in fifty ended in another state."}, "notes": ["A learned potential took the relaxation's first steps, and DFT finished it. No distortion of lower symmetry was looked for, except any that an order of spins or orbitals brings, so the crystal may be unstable against one.", "The values with spin–orbit coupling rest on a further run, with no atom moved and the spins started along c. All the others leave it out. In our tests on six compounds, our DFT code and VASP differed by 0.01 eV per atom on average in the coupling's effect on the formation energy.", "The hull is built from a list of measured and predicted phases of these elements, in the same method. Most of those were relaxed by a learned potential and then loosely by DFT, which in a few left the potential's cell as it was.", "The energies of the metals with a U, and of O₂, F₂ and Cl₂, each have a shift that is fitted to measured formation enthalpies.", "In our tests on fluorides of Cr and Co, the method favoured the metal's higher valence by about 0.2 eV per metal atom, which bears on the energy above the hull.", "A label such as F1 counts that element's sites, in the structure's order.", "The formation energy is relative to bcc Na, hcp Tl, Ni's fitted energy and F₂'s fitted energy.", "Our list of phases has no other structure of this formula, so none was compared.", "Its gap is called direct or indirect in the zone of the magnetic cell, which is twice as large as the crystal's primitive cell and folds its bands.", "In our tests on five chlorides and bromides, the gap in r²SCAN with a U was up to 1.5 eV too narrow. We have tested no fluoride, whose gap may be several eV too narrow.", "With spin–orbit coupling a gap in r²SCAN+U is usually too narrow, so it needn't be nearer the real one than the gap without.", "r²SCAN+U can choose the wrong magnetic order, or give one to a crystal that really has none."], "values": {"formation_energy_eV_per_atom": -2.289, "energy_above_hull_meV_per_atom": 28, "band_gap_eV": 4.07, "gap_is_direct": true, "least_direct_gap_eV": 4.07, "density_g_per_cm3": 6.46, "volume_Å3_per_atom": 14.61, "magnetic_order": "antiferromagnetic", "kind_of_order_is_decided_in_this_method": true, "net_moment_μB_per_formula_unit": 0.0, "formation_energy_with_spin_orbit_eV_per_atom": -2.256, "band_gap_with_spin_orbit_eV": 3.86, "dimensions_of_bonding": 3, "is_polar": false, "nearest_neighbours_Å": {"Ni–F": 1.96, "Na–F": 2.75, "Tl–F": 2.83}, "neighbours": {"Na": "12 F (8 at 2.75 and 4 at 2.83 Å) [NaF₁₂ cuboctahedron]", "Tl": "9 F (4 at 2.83, 4 at 2.93 and 1 at 2.99 Å)", "Ni": "6 F (1 at 1.96, 1 at 1.99 and 4 at 2.00 Å) [NiF₆ octahedron]", "F1": "2 Ni at 1.96 Å (180° apart) and 4 Na at 2.83 Å", "F2": "1 Ni at 1.99 Å and 5 Tl (4 at 2.83 and 1 at 2.99 Å)", "F3": "2 Ni at 2.00 Å (176° apart), 2 Na at 2.75 Å and 2 Tl at 2.93 Å"}, "shortest_distances_of_other_pairs_Å": {"Na–Ni": 3.44, "Tl–Ni": 3.5, "Ni–Ni": 3.92, "Na–Na": 4.0, "Tl–Tl": 4.0}, "lowest_mixture_of_other_formulas": [{"formula": "Tl2NiF4", "space_group": "I4/mmm", "share_of_atoms": 0.583, "formation_energy_eV_per_atom": -2.107, "structure_is_from": "the Materials Project"}, {"formula": "NaNiF3", "space_group": "Pnma", "share_of_atoms": 0.417, "formation_energy_eV_per_atom": -2.61, "structure_is_from": "the Materials Project"}], "energy_above_that_mixture_meV_per_atom": 28}, "structure": {"cell": {"a": 3.999, "c": 21.936}, "sites": [["Na", "2a", 0, 0, 0], ["Tl", "4e", 0, 0, 0.1837], ["Ni", "4e", 0, 0, 0.4106], ["F", "2b", 0, 0, 0.5], ["F", "4e", 0, 0, 0.3198], ["F", "8g", 0, 0.5, 0.0861]], "relaxed_in": "r²SCAN+U (U = 2.4 eV on Ni)", "before_relaxation": {"source": "a calculated one from the Alexandria database", "space_group": "I4/mmm", "cell": {"a": 4.057, "c": 22.2}, "sites": [["Na", "2a", 0, 0, 0], ["Tl", "4e", 0, 0, 0.1836], ["Ni", "4e", 0, 0, 0.4104], ["F", "2b", 0, 0, 0.5], ["F", "4e", 0, 0, 0.3194], ["F", "8g", 0, 0.5, 0.0864]]}}, "notes_on_the_results": {"notes": ["Through its 12 F, Na shares faces with 4 Na, 2 Tl and 8 Ni, and corners with 4 Na and 8 Tl. Through its 9 F, Tl shares faces with 1 Na, 4 Tl and 4 Ni, edges with 4 Tl, and corners with 4 Na, 4 Tl and 1 Ni. Through its 6 F, Ni shares faces with 4 Na and 4 Tl, and corners with 1 Tl and 5 Ni (Ni–F–Ni 176 to 180°).", "Occupations of the d shells' natural orbitals, out of 1 for each spin, with U = 2.4 eV on Ni: Ni, majority 1.00 × 3, 0.99 × 2 and minority 1.00 × 3, 0.11, 0.10."]}, "run_times": {"relaxation_and_ground_state": ["The learned potential PET-OMat, first guess at the structure, which DFT may not use (12 atoms): 9 s on 4 vCPUs (Intel Xeon).", "Our DFT code, r²SCAN+U single point, 11 runs: from 6 s (12 atoms, 49 k-points, light settings) to 24 s (24 atoms, 25 k-points, spin-polarised, light settings) on 4 vCPUs (Intel Xeon), summing to 2.8 min.", "Our DFT code, r²SCAN+U single point, 2 runs (24 atoms, 36 k-points, spin-polarised, light settings): 6 to 13 s each on 16 vCPUs (Intel Xeon).", "Our DFT code, r²SCAN+U relaxation (12 atoms, 49 k-points, spin-polarised, 6 steps): 32 s on 4 vCPUs (Intel Xeon).", "Our DFT code, r²SCAN+U relaxation, 3 runs (spin-polarised): from 12 s (12 atoms, 243 k-points, 2 steps) to 46 s (24 atoms, 128 k-points, 2 steps) on 16 vCPUs (Intel Xeon), summing to 72 s.", "Our DFT code, r²SCAN+U single point with band energies, 7 runs (24 atoms, spin-polarised): from 13 s (24 k-points, bands at 14 k-points) to 65 s (128 k-points, bands at 60 k-points) on 16 vCPUs (Intel Xeon), summing to 5.1 min.", "Our DFT code, r²SCAN+U+SOC single point with band energies, 2 runs (24 atoms, 24 k-points): 34 s (bands at 14 k-points) and 2.2 min (with a search for the band edges over many further k-points) on 16 vCPUs (Intel Xeon).", "Together these used 2.7 vCPU-hours."]}}